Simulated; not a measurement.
{"formula": "NaSrInBr4", "space_group": "Imma", "property": "effective masses", "method": {"name": "r²SCAN+rVV10 without spin–orbit coupling or phonons, as the bare bands' conductivity masses, averaged over each edge's carriers at 300 K", "program": "The DFT code and BoltzTraP2 26.3.1", "known_error": "In our tests against HSE06 with spin–orbit coupling, r²SCAN's mean masses were 8% off for the electrons of 12 semiconductors and 13% off for the holes of nine, which were mostly too light."}, "notes": ["A carrier's mass is the harmonic mean over directions.", "The distance to the next band is the least at one k-point, among the states within 0.1 eV of the edge.", "Spin–orbit coupling on its heavy atoms can change the masses markedly.", "Coordinates of k are in the reciprocal axes of the conventional cell.", "The remaining notes are on the crystal's structure and ground state.", "The gap of a halide in r²SCAN+rVV10 is typically 25 to 35% too narrow, by our tests."], "caution": "The crystal's structure or ground state is in some doubt; see the notes after the results.", "structure": {"cell": {"a": 8.52, "b": 10.059, "c": 11.285}, "sites": [["Na", "4c", 0.25, 0.25, 0.25], ["Sr", "4a", 0, 0, 0], ["In", "4e", 0, 0.25, 0.6923], ["Br", "8h", 0, 0.056, 0.2617], ["Br", "8i", 0.2202, 0.25, -0.0155]], "relaxed_in": "r²SCAN+rVV10", "starting_structure": "a calculated one from the Alexandria database"}, "values": {"electron_mass_mₑ": 1.4, "electron_masses_by_direction_mₑ": {"along a": 1.1, "along b": 1.4, "along c": 1.8}, "electron_density_of_states_mass_mₑ": 1.3, "effective_density_of_conduction_states_at_300_K_per_cm3": 3.7e+19, "conduction_bottom_at": "Γ", "distance_to_the_next_conduction_band_eV": 0.26, "hole_mass_mₑ": 1.2, "hole_masses_by_direction_mₑ": {"along b": 0.51, "along a": 2.1, "along c": 35}, "hole_density_of_states_mass_mₑ": 5.5, "effective_density_of_valence_states_at_300_K_per_cm3": 3.3e+20, "valence_top_at": "near k = (0.45, 0.5, 0.05)", "distance_to_the_next_valence_band_eV": 0.0}, "ground_state": {"method": "r²SCAN+rVV10", "program": "dft", "energy_above_hull_meV_per_atom": 90, "magnetic_order": "none"}, "notes_on_the_results": {"notes": ["The remaining notes are on the crystal's structure and ground state.", "The crystal's relaxation moved far from the starting structure."]}, "run_times": {"this_property": ["r²SCAN+rVV10 single point with band energies, 6 runs (14 atoms, 3×3×3 k-mesh): from 9 s (bands at 27 k-points) to 34 s (bands at 320 k-points) on 16 vCPUs (Intel Xeon), summing to 2.3 min.", "r²SCAN+rVV10 single point with band energies (14 atoms, 3×3×3 k-mesh, bands at 1 k-point): 11 s on 4 vCPUs (Intel Xeon).", "BoltzTraP2, band interpolation and Boltzmann transport (14 atoms, 4 bands, 511 irreducible k-points): 10 s on 4 vCPUs (Intel Xeon).", "Together these used 38 vCPU-minutes."]}}